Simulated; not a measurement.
{"formula": "Ca2Rh3Sb", "space_group": "R-3m", "property": "Mössbauer parameters", "of": {"nucleus": "121Sb"}, "method": {"name": "r²SCAN", "program": "dft", "known_error": "In our tests its isomer shifts missed 16 measured ones by 0.5 mm/s on average, and its quadrupole couplings missed 83 measured ones of various elements, three of them Sb's, by 10% in the median."}, "notes": ["The parameters are for atoms at rest. Velocities are for the γ ray of 37.13 keV. The coupling is eQVzz, for the ground level's tabulated quadrupole moment Q of −543 mb (Stone, IAEA, INDC(NDS)-0833, 2021).", "The isomer shift is against InSb, from the density at the nucleus by a straight line that is fitted to the measured shifts of 16 sites. In our tests that line put InSb itself at +0.47 mm/s, and not at zero. How well it ranks similar crystals hasn't been tested.", "Spin–orbit coupling is left out, which can move the gradients at and beside Sb. In our tests it moved some heavy elements' by next to nothing, and Bi's in Bi₂Se₃ by over half."], "structure": {"cell": {"a": 5.626, "c": 12.497}, "sites": [["Ca", "6c", 0, 0, 0.3737], ["Rh", "9d", 0.5, 0, 0.5], ["Sb", "3a", 0, 0, 0]], "relaxed_in": "r²SCAN", "starting_structure": "a calculated one from the Alexandria database"}, "values": {"sites": {"Sb": {"isomer_shift_mm_per_s": 2.82, "quadrupole_coupling_mm_per_s": 2.96, "Vzz_1e21_V_per_m2": -6.74, "asymmetry": 0, "Vzz_axis": "along c"}}}, "ground_state": {"method": "r²SCAN", "program": "dft", "energy_above_hull_meV_per_atom": 0, "magnetic_order": "none"}, "notes_on_the_results": {"notes": ["By Löwdin's projections, Sb's valence shell holds 1.43 s and 3.53 p electrons, of which the p orbital along the axis of Vzz holds 1.17 electrons, and the two across it 1.18 each on average. These counts move charge from anions to cations, so they compare only between sites with like neighbours, and to about 0.03 electron. In our tests an imbalance of under 0.2 electron followed the gradient poorly. In a few test crystals an s electron was worth about −19 mm/s of shift, and a p electron +1."]}, "run_times": {"this_property": ["r²SCAN single point with electric field gradients (6 atoms, 16×16×16 k-mesh): 14 s on 16 vCPUs (AMD EPYC).", "r²SCAN single point with electric field gradients (6 atoms, 12×12×12 k-mesh): 20 s on 4 vCPUs (AMD EPYC).", "r²SCAN single point (6 atoms, 784 k-points): 15 s on 4 vCPUs (AMD EPYC).", "Together these used 6.1 vCPU-minutes."]}}